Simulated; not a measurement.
{"formula": "Sc2Zr3", "space_group": "R-3m", "property": "relaxed structure and formation energy", "method": {"name": "r²SCAN", "program": "dft", "known_error": "On alloys and other crystals with few anions or none in our tests, it missed measured formation enthalpies by 0.05 eV per atom and volumes by 1.5% on average. Its competing phases and elements may have used any of our builds. Put on one zero, their energies agreed within 0.13 meV per atom in nine of ten, but about one magnetic run in fifty ended in another state."}, "notes": ["A learned potential took the relaxation's first steps, and DFT finished it. No distortion of lower symmetry was looked for, except any that an order of spins or orbitals brings, so the crystal may be unstable against one.", "The hull is built from a list of measured and predicted phases of these elements, in the same method. Most of those were relaxed by a learned potential and then loosely by DFT, which in a few left the potential's cell as it was.", "In our tests the cohesive energies of 22 transition metals missed by 0.4 eV per atom on average, and a compound carries its elements' errors in proportion.", "The states at the Fermi level are averaged over about 0.1 eV.", "A label such as Zr1 counts that element's sites, in the structure's order.", "The formation energy is relative to hcp Sc (ferromagnetic in r²SCAN, unlike the real metal; the moments lower that metal by about 40 meV per Sc atom) and ω-Zr (lower in r²SCAN than its usual form)."], "caution": "Some of these results are doubtful; see the notes after them.", "values": {"formation_energy_eV_per_atom": 0.076, "energy_above_hull_meV_per_atom": 90, "cohesive_energy_eV_per_atom": 4.95, "band_gap_eV": 0.0, "states_at_fermi_level_per_eV_per_atom": 1.39, "unenhanced_sommerfeld_coefficient_mJ_per_K2_per_mol_of_atoms": 3.28, "density_g_per_cm3": 5.08, "volume_Å3_per_atom": 23.78, "magnetic_order": "antiferromagnetic", "kind_of_order_is_decided_in_this_method": true, "net_moment_μB_per_formula_unit": 0.0, "dimensions_of_bonding": 3, "is_polar": false, "nearest_neighbours_Å": {"Zr–Zr": 3.16, "Sc–Sc": 3.22}, "neighbours": {"Sc": "6 Sc at 3.22 Å and 6 Zr (3 at 3.24 and 3 at 3.28 Å) [cuboctahedron]", "Zr1": "6 Zr at 3.22 Å and 6 Sc at 3.24 Å [cuboctahedron]", "Zr2": "9 Zr (3 at 3.16 and 6 at 3.22 Å) and 3 Sc at 3.28 Å [cuboctahedron]"}, "lowest_mixture_of_other_formulas": [{"formula": "ScZr8", "space_group": "P6/mmm", "share_of_atoms": 0.675, "formation_energy_eV_per_atom": -0.02, "structure_is_by_analogy": true}, {"formula": "Sc", "share_of_atoms": 0.325}], "energy_above_that_mixture_meV_per_atom": 90}, "structure": {"cell": {"a": 3.218, "c": 39.778}, "sites": [["Sc", "6c", 0, 0, 0.4], ["Zr", "3a", 0, 0, 0], ["Zr", "6c", 0, 0, 0.1987]], "relaxed_in": "r²SCAN", "before_relaxation": {"source": "a calculated one from the Alexandria database", "space_group": "R-3m", "cell": {"a": 3.202, "c": 39.609}, "sites": [["Sc", "6c", 0, 0, 0.4001], ["Zr", "3a", 0, 0, 0], ["Zr", "6c", 0, 0, 0.1994]]}}, "notes_on_the_results": {"notes": ["Another structure of this formula, one from our own calculations in space group P-1, lies 76 meV per atom below the crystal. That structure has a formation energy of 0.000 eV per atom and 23.8 Å³ per atom, and is listed with 20 atoms in its primitive cell. On its own mesh of k-points, that structure's gap is zero in r²SCAN.", "DFT often gives a metal weak moments that the real one lacks, so this one's may not be real."]}, "run_times": {"relaxation_and_ground_state": ["The learned potential PET-MAD, first guess at the structure, which DFT may not use (5 atoms): 10 s on 4 vCPUs (Intel Xeon).", "r²SCAN single point, 12 runs (5 atoms): from 7 s (289 k-points, light settings) to 68 s (675 k-points, spin-polarised) on 4 vCPUs (AMD EPYC), summing to 4.2 min.", "r²SCAN single point (10 atoms, 196 k-points, spin-polarised, light settings): 12 s on 16 vCPUs (AMD EPYC).", "r²SCAN relaxation, 2 runs (5 atoms, spin-polarised, 5 steps): 12 s (361 k-points) and 25 s (675 k-points) on 16 vCPUs (AMD EPYC).", "r²SCAN single point with band energies (5 atoms, 675 k-points, bands at 165 k-points, spin-polarised): 26 s on 16 vCPUs (AMD EPYC).", "Together these used 38 vCPU-minutes."]}}